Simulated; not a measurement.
{"material": "amorphous SiO₂/largely crystalline HfO₂ with an oxide layer of 75% Nb and 25% Th", "family": "dipole layers between amorphous silica and largely crystalline hafnia", "design": {"dopant": "Nb", "codopant": "Th", "share": 25}, "added_cations_1e14_per_cm2": {"Nb": 5.44, "Th": 1.81}, "method": "Learned potentials made this structure. NEP89 quenched the two films, and PET-MAD relaxed them, and then, with every mass set to 25 u, melted the middle of the stack at 5000 K, held it at 3200 K for 4.5 ps, cooled it to 1400 K in 9 ps and then to 100 K, and relaxed it. r²SCAN at 500 eV (PAW, Γ point, dipole correction) then relaxed it for up to 12 steps, towards 0.12 eV/Å. Atoms tagged 0 stayed where the potentials put them, and those tagged 2 moved as one body. The undoped stacks' and crystalline oxides' values were calculated beforehand in the DFT code, with the same PAW files. A threshold shift is the vacuum step of a blank, which is the same stack with a layer of HfO₂, less this stack's.", "check_against_measurements": "This method missed its check: for six elements, differences between mean shifts were 0.32 V off, where 0.25 was allowed and predicting no change gives 0.44. That supports a large change's direction, and not its size. The other quantities are unchecked. No measured shift was compared for Nb. No measured shift was compared for Th.", "limits": "There is no silicon channel, gate metal or fixed charge, and the layer was put at the interface by hand. The potentials have no explicit long-range electrostatics. PET-MAD's energies favour large dipoles more than r²SCAN's do, so it probably exaggerates differences between layers. The slab's free faces can set its gap. The melt's height is fixed by an assumed volume for each oxide, which the added thickness mostly repeats.", "note": "This is one small glass. Its step scatters from glass to glass by 0.6 to 1.2 V, depending on the layer, so only the mean of many is a prediction. A state's shares are as the DFT code divides it among the atoms, and another division would give other shares.", "zero_of_the_shifts": "The blank only adds HfO₂ to HfO₂, which should shift nothing, yet its vacuum step lies 0.26 ± 0.05 V from that of the stack with no layer, for an unknown cause. So the zero of these shifts is unsure by about that much, and those from the blank were mostly more negative than the measured ones. This layer's mean shift is negative from the blank and positive from the stack with no layer, so the calculation doesn't show which way it moves a threshold.", "threshold_shift_of_all_cells_V": {"mean": -0.131, "standard_error": 0.058, "cells": 126, "mean_from_the_stack_with_no_layer": 0.15}, "r2SCAN": {"vacuum_step_hafnia_less_silica_eV": -1.903, "slab_gap_eV": 3.331, "highest_filled_state_shares": {"Si": 0.0, "O": 0.95, "Hf": 0.04, "Th": 0.0, "Nb": 0.0}, "lowest_empty_state_shares": {"Si": 0.0, "O": 0.31, "Hf": 0.03, "Th": 0.02, "Nb": 0.63}, "threshold_shift_V": 0.485, "largest_force_left_eV_per_angstrom": 0.095, "dopants": {"Nb": {"effective_coordination_number": 4.54, "oxygen_bond_angstrom": 1.915, "share_of_its_oxygens_on_Si": 0.12, "share_of_its_oxygens_on_Hf": 0.5}, "Th": {"effective_coordination_number": 5.15, "oxygen_bond_angstrom": 2.279, "share_of_its_oxygens_on_Si": 0.25, "share_of_its_oxygens_on_Hf": 0.08}}, "Si_O_Si_bridges": 45, "oxygens_on_one_Si": 6, "O_O_bonds": 0}, "structure_from_the_learned_potentials": {"cell_angstrom": [10.5, 10.5, 30.0], "elements": "Si O O Si Si Si Si O O Si Si O Si O O O O O O Si O O Si O O O O Si O Si O Si O O O O O O Si O O O Si O Si O Si Si O Si O Si Si O O Si O O O O O O O Si O Si O O O O O O O O O Hf Hf Hf O O O Hf O Hf O Hf O Hf Hf Hf O O O Hf O O Hf Hf O O Hf Hf O O O Hf O O Hf O O Hf O O O O O Hf Hf O O Hf O O Hf O O Hf Hf O O O O O O O O O O O Hf O O O O Th O O O O Nb O Th Nb Nb Nb O Nb O O O Nb O O O O O O O O O", "tags": "000110000011010101110110011001011111011101001111100011011110010010101010121212222212222122112112112121211122111211212122112212222111211211211122111111111111111111111111111", "positions_angstrom": [[0.76, 0.581, 6.004], [4.452, 4.374, 8.17], [8.65, 3.185, 6.893], [3.769, 3.605, 12.33], [10.005, 5.225, 10.41], [4.683, 7.5, 6.704], [5.706, 1.906, 6.097], [0.191, 9.733, 6.711], [2.17, 0.05, 5.352], [8.631, 1.666, 6.304], [6.146, 6.945, 10.678], [4.565, 7.008, 10.403], [9.533, 9.768, 7.854], [0.59, 5.274, 14.29], [4.379, 6.017, 6.091], [0.537, 4.537, 11.496], [1.183, 1.844, 6.93], [1.638, 0.531, 10.957], [7.702, 4.57, 13.566], [7.995, 1.517, 11.879], [5.341, 3.475, 5.832], [5.61, 10.011, 9.354], [7.553, 4.593, 11.973], [3.704, 10.429, 7.607], [3.813, 7.754, 8.06], [4.265, 10.176, 11.603], [0.022, 6.735, 10.067], [9.352, 4.511, 7.497], [2.787, 3.875, 6.193], [1.234, 5.304, 12.777], [4.206, 8.718, 5.713], [1.22, 4.902, 15.747], [10.27, 10.054, 9.261], [8.289, 1.61, 17.134], [2.345, 5.975, 16.258], [6.818, 0.537, 11.368], [7.197, 1.58, 5.554], [6.403, 8.429, 11.346], [3.261, 4.305, 9.295], [8.713, 5.469, 11.305], [8.646, 0.603, 7.547], [3.889, 3.971, 10.737], [1.56, 3.396, 7.141], [2.054, 3.38, 8.686], [3.286, 7.214, 9.473], [2.664, 4.609, 12.958], [0.893, 7.715, 11.044], [3.211, 0.88, 11.183], [2.197, 8.185, 10.177], [7.62, 7.162, 7.852], [9.89, 1.242, 5.311], [4.726, 0.668, 8.637], [5.77, 9.882, 10.978], [3.276, 2.041, 12.316], [8.622, 8.436, 7.849], [0.112, 10.469, 10.787], [7.076, 6.84, 9.346], [3.852, 1.417, 9.772], [5.012, 3.79, 13.33], [9.582, 4.357, 9.093], [0.354, 4.46, 6.862], [0.099, 9.031, 11.567], [4.675, 0.869, 5.377], [4.265, 4.461, 6.546], [9.467, 0.995, 11.333], [3.661, 10.243, 5.982], [2.567, 5.774, 9.334], [8.454, 5.859, 7.268], [1.328, 6.868, 12.358], [5.608, 1.663, 7.714], [7.64, 3.048, 11.418], [6.298, 7.531, 6.965], [2.112, 5.146, 20.78], [6.451, 1.547, 24.687], [7.368, 8.564, 20.908], [5.013, 1.546, 23.161], [5.88, 1.76, 19.159], [10.268, 5.042, 23.157], [6.125, 10.295, 22.874], [8.896, 5.04, 24.625], [3.599, 6.802, 22.682], [10.263, 1.546, 23.158], [1.802, 6.791, 18.863], [5.011, 8.547, 23.167], [3.597, 10.299, 22.678], [7.598, 10.294, 24.259], [8.858, 3.286, 22.674], [3.13, 6.901, 20.626], [7.601, 6.794, 24.259], [7.602, 3.291, 24.257], [5.295, 9.864, 15.232], [2.192, 8.719, 20.479], [3.64, 8.551, 24.639], [0.653, 5.093, 19.22], [7.538, 4.211, 16.372], [8.851, 6.796, 22.674], [3.448, 10.402, 20.566], [8.829, 10.084, 20.522], [1.199, 8.546, 24.686], [9.962, 5.045, 20.929], [2.348, 6.796, 24.263], [8.49, 3.228, 20.549], [6.134, 3.294, 22.866], [9.972, 1.594, 20.982], [9.899, 8.391, 21.053], [3.229, 3.394, 20.598], [0.885, 3.294, 22.866], [6.457, 5.042, 24.687], [0.823, 1.565, 19.358], [0.602, 1.445, 17.246], [4.461, 6.924, 19.1], [2.35, 3.294, 24.26], [1.806, 3.386, 19.057], [7.102, 3.42, 18.956], [0.878, 6.796, 22.873], [0.649, 0.707, 14.464], [0.876, 10.297, 22.872], [8.509, 6.757, 20.641], [2.346, 10.297, 24.263], [8.892, 8.546, 24.629], [9.836, 2.815, 15.426], [5.969, 8.442, 19.438], [3.641, 1.546, 24.635], [3.606, 3.292, 22.677], [5.857, 5.04, 19.303], [6.126, 6.797, 22.875], [1.205, 5.043, 24.686], [10.262, 8.547, 23.159], [5.017, 5.043, 23.162], [2.07, 3.512, 15.565], [4.582, 3.333, 19.118], [3.014, 8.679, 17.313], [8.848, 10.297, 22.672], [4.674, 5.103, 20.99], [4.787, 1.561, 20.967], [6.452, 8.545, 24.689], [2.22, 1.583, 20.875], [8.053, 9.192, 15.782], [1.199, 1.549, 24.688], [7.402, 4.993, 20.837], [1.344, 8.854, 18.557], [5.539, 8.486, 17.313], [3.645, 5.045, 24.631], [8.891, 1.541, 24.632], [7.995, 1.373, 13.486], [8.992, 0.636, 15.212], [4.663, 7.042, 15.408], [7.054, 6.744, 19.045], [7.532, 1.288, 20.287], [0.17, 4.797, 17.009], [8.674, 7.802, 17.547], [6.292, 5.575, 11.55], [6.07, 5.053, 14.848], [3.835, 6.804, 17.054], [8.981, 3.325, 16.993], [6.42, 8.273, 15.365], [3.054, 0.654, 15.978], [4.47, 10.241, 16.893], [4.979, 10.256, 19.091], [6.618, 7.261, 13.909], [7.952, 9.194, 18.6], [1.55, 1.698, 15.707], [2.373, 0.186, 18.798], [9.547, 6.585, 18.83], [10.374, 8.424, 17.118], [4.666, 8.561, 21.05], [9.75, 3.318, 18.938], [5.032, 5.331, 17.299], [10.383, 10.215, 19.22], [7.514, 6.854, 16.376], [5.424, 1.283, 17.221]]}, "structure_after_r2SCAN": {"cell_angstrom": [10.5, 10.5, 30.0], "elements": "Si O O Si Si Si Si O O Si Si O Si O O O O O O Si O O Si O O O O Si O Si O Si O O O O O O Si O O O Si O Si O Si Si O Si O Si Si O O Si O O O O O O O Si O Si O O O O O O O O O Hf Hf Hf O O O Hf O Hf O Hf O Hf Hf Hf O O O Hf O O Hf Hf O O Hf Hf O O O Hf O O Hf O O Hf O O O O O Hf Hf O O Hf O O Hf O O Hf Hf O O O O O O O O O O O Hf O O O O Th O O O O Nb O Th Nb Nb Nb O Nb O O O Nb O O O O O O O O O", "tags": "000110000011010101110110011001011111011101001111100011011110010010101010121212222212222122112112112121211122111211212122112212222111211211211122111111111111111111111111111", "positions_angstrom": [[0.76, 0.581, 6.004], [4.452, 4.374, 8.17], [8.65, 3.185, 6.893], [3.771, 3.533, 12.283], [10.051, 5.194, 10.4], [4.683, 7.5, 6.704], [5.706, 1.906, 6.097], [0.191, 9.733, 6.711], [2.17, 0.05, 5.352], [8.631, 1.666, 6.304], [6.171, 6.896, 10.669], [4.59, 6.943, 10.394], [9.533, 9.768, 7.854], [0.542, 5.096, 14.195], [4.379, 6.017, 6.091], [0.629, 4.472, 11.414], [1.183, 1.844, 6.93], [1.65, 0.449, 10.942], [7.743, 4.464, 13.539], [8.0, 1.454, 11.854], [5.341, 3.475, 5.832], [5.589, 9.974, 9.321], [7.612, 4.533, 11.948], [3.704, 10.429, 7.607], [3.813, 7.754, 8.06], [4.291, 10.148, 11.596], [0.053, 6.704, 10.054], [9.352, 4.511, 7.497], [2.787, 3.875, 6.193], [1.27, 5.222, 12.727], [4.206, 8.718, 5.713], [1.178, 4.641, 15.624], [10.259, 10.035, 9.266], [8.258, 1.22, 16.784], [2.254, 5.734, 16.172], [6.844, 0.501, 11.264], [7.197, 1.58, 5.554], [6.407, 8.394, 11.328], [3.261, 4.298, 9.283], [8.806, 5.425, 11.364], [8.646, 0.603, 7.547], [3.894, 3.93, 10.709], [1.56, 3.396, 7.141], [2.054, 3.38, 8.686], [3.309, 7.193, 9.473], [2.724, 4.583, 12.945], [0.923, 7.663, 11.046], [3.21, 0.826, 11.171], [2.234, 8.158, 10.21], [7.62, 7.162, 7.852], [9.89, 1.242, 5.311], [4.726, 0.668, 8.637], [5.779, 9.843, 10.935], [3.209, 1.997, 12.293], [8.622, 8.436, 7.849], [0.125, 10.408, 10.791], [7.105, 6.821, 9.345], [3.852, 1.397, 9.777], [5.065, 3.623, 13.219], [9.582, 4.357, 9.093], [0.354, 4.46, 6.862], [0.101, 8.965, 11.564], [4.675, 0.869, 5.377], [4.265, 4.461, 6.546], [9.497, 0.919, 11.393], [3.661, 10.243, 5.982], [2.571, 5.766, 9.33], [8.454, 5.859, 7.268], [1.336, 6.801, 12.359], [5.608, 1.663, 7.714], [7.712, 2.99, 11.388], [6.298, 7.531, 6.965], [1.85, 4.784, 20.664], [6.137, 1.176, 24.561], [7.104, 8.209, 20.79], [4.699, 1.175, 23.035], [5.631, 1.388, 19.08], [9.955, 4.67, 23.031], [5.812, 9.924, 22.748], [8.582, 4.669, 24.499], [3.286, 6.43, 22.556], [9.949, 1.174, 23.032], [1.534, 6.453, 18.784], [4.697, 8.176, 23.041], [3.284, 9.928, 22.553], [7.285, 9.923, 24.133], [8.544, 2.914, 22.548], [2.874, 6.54, 20.485], [7.287, 6.422, 24.133], [7.288, 2.919, 24.131], [5.08, 9.528, 15.076], [1.94, 8.366, 20.348], [3.326, 8.18, 24.513], [0.432, 4.746, 19.104], [7.614, 3.895, 16.342], [8.538, 6.424, 22.549], [3.177, 10.036, 20.444], [8.584, 9.718, 20.381], [0.885, 8.175, 24.56], [9.688, 4.662, 20.786], [2.035, 6.424, 24.138], [8.254, 2.872, 20.401], [5.82, 2.923, 22.74], [9.704, 1.236, 20.847], [9.632, 8.02, 20.925], [2.974, 3.029, 20.466], [0.571, 2.922, 22.74], [6.143, 4.67, 24.561], [0.591, 1.196, 19.24], [0.449, 1.175, 17.107], [4.23, 6.567, 18.962], [2.037, 2.922, 24.134], [1.567, 3.026, 18.952], [6.843, 3.026, 18.875], [0.564, 6.424, 22.747], [0.731, 0.323, 14.349], [0.562, 9.925, 22.747], [8.252, 6.395, 20.497], [2.033, 9.926, 24.137], [8.578, 8.174, 24.504], [9.934, 2.444, 15.178], [5.728, 8.083, 19.326], [3.328, 1.175, 24.509], [3.293, 2.921, 22.552], [5.631, 4.66, 19.195], [5.812, 6.425, 22.75], [0.891, 4.672, 24.56], [9.949, 8.175, 23.033], [4.704, 4.672, 23.036], [2.043, 3.273, 15.396], [4.328, 2.964, 18.98], [2.849, 8.347, 17.198], [8.534, 9.925, 22.546], [4.402, 4.743, 20.858], [4.511, 1.2, 20.859], [6.138, 8.174, 24.563], [1.954, 1.217, 20.767], [7.892, 8.909, 15.699], [0.885, 1.178, 24.562], [7.144, 4.628, 20.716], [1.142, 8.502, 18.409], [5.366, 8.128, 17.176], [3.331, 4.673, 24.505], [8.578, 1.169, 24.506], [7.906, 1.225, 13.452], [9.035, 0.224, 14.957], [4.622, 6.687, 15.245], [6.801, 6.382, 18.941], [7.283, 0.898, 20.159], [0.118, 4.446, 16.868], [8.494, 7.493, 17.397], [6.359, 5.493, 11.478], [6.092, 4.752, 14.848], [3.784, 6.526, 16.904], [9.038, 2.903, 16.778], [6.281, 8.003, 15.19], [2.959, 0.481, 16.033], [4.333, 9.916, 16.77], [4.715, 9.889, 18.973], [6.582, 7.051, 13.746], [7.737, 8.825, 18.498], [1.443, 1.475, 15.58], [2.118, -0.166, 18.694], [9.318, 6.25, 18.685], [10.194, 8.095, 16.945], [4.4, 8.181, 20.927], [9.53, 2.947, 18.777], [4.923, 4.994, 17.166], [10.148, 9.853, 19.077], [7.355, 6.538, 16.227], [5.418, 0.862, 17.13]]}, "run_times": ["melt and quench of 2 cells with the learned potential PET-MAD, 64 runs (171 atoms): 2,318 to 5,538 s each on 4 vCPUs (AMD EPYC, Intel Xeon).", "r²SCAN relaxation, 128 runs (171 atoms): 137 to 704 s each on 16 vCPUs (AMD EPYC, Intel Xeon).", "HSE06 single point, 4 runs (171 atoms): 494 to 1,164 s each on 16 vCPUs (AMD EPYC, Intel Xeon)."]}